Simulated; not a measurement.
{"formula": "PbBiO2Cl", "space_group": "Cmcm", "property": "the band gap as a Kohn–Sham gap plus an explicit derivative discontinuity", "method": {"name": "the GLLB-SC potential, starting from the crystal as relaxed in r²SCAN", "program": "GPAW 26.7.0", "run_in": "GLLB-SC", "in_general": "Kuisma and colleagues' potential (2010) models exact exchange, and jumps when an electron is added. It runs self-consistently on the ground state's structure, in any antiferromagnetic order, without spin–orbit coupling. Against measured gaps (Tran and Blaha's list, 2017), at measured cells, ours err by 0.35 eV without bias for 29 common s–p semiconductors. They average 0.8 eV too high for 19 wide-gap insulators, and 0.9 too low for four copper(I) compounds. GPAW gives the levels and the discontinuity, and our own scripts find the band edges. Any check in JDFTx uses pseudopotentials from an atomic solver of our own, since it can't read GPAW's files."}, "structure": {"cell": {"a": 5.649, "b": 12.501, "c": 5.592}, "sites": [["Pb", "4c", 0, 0.1064, 0.25], ["Bi", "4c", 0, 0.4118, 0.25], ["O", "8e", 0.2634, 0, 0], ["Cl", "4c", 0, 0.7549, 0.25]], "relaxed_in": "r²SCAN", "starting_structure": "a measured one from the Crystallography Open Database"}, "values": {"band_gap_in_GLLB-SC_in_eV": 3.85, "excess_of_the_least_direct_gap_over_the_band_gap_in_GLLB-SC_in_eV": 0}, "notes_on_the_results": {"notes": ["Band gap in GLLB-SC, by GPAW, on the structure that r²SCAN gave: 3.85 eV, direct, at Γ.", "The Kohn–Sham levels lie 2.74 eV apart, and the derivative discontinuity raises the empty ones by 1.11 eV.", "Band gap in r²SCAN itself, by our DFT code in the ground state: 2.57 eV, indirect, from a point near k = (0.58, 0, 0.42) to Γ. Here k is in the reciprocal axes of the conventional cell."]}, "run_times": {"this_calculation": ["GPAW, GLLB-SC ground state and band-edge search (10 atoms, 48 k-points): 2.0 min on 16 vCPUs (AMD EPYC)."]}}